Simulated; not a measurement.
{"formula": "Co3NiB4", "space_group": "Pm", "property": "orbital make-up of the electronic states", "method": {"name": "r²SCAN, with Löwdin's projections of the states", "program": "our DFT code", "known_error": "In our tests on 61 crystals, our DFT code and VASP agreed within 0.05 eV on a centre and 1 point on a share nine times in ten, but another choice of orbitals often changes a share by 10 to 60% of itself, and typically moves a centre by 0.1 eV, or by 0.3 for an early metal's d and 0.7 for a metal's p."}, "notes": ["Our DFT code projects the states on free atoms' orbitals, made orthogonal by Löwdin's method, and our own script averages over energy, so counts and shares are approximate.", "A shell's centre is the mean energy of the middle 80% of its filled states, over all its element's atoms, and its marks are the means around their 10% and 90% points. Its count includes its share of the bonds, so a formally empty shell has one too.", "Energies are from the Fermi level, and states are counted down to −12 eV, or −17 for B 2p. A shell may have gaps between its marks, so its centre is a mean and needn't be a level. Weight in a distant band can pull a mark far out, and the centre too.", "Densities of states are of both spins, and are converged to about 5%, except beside narrow peaks and in dips. Those at the Fermi level are averaged over about 0.1 eV, so beside a steep edge they take in its tail.", "The rest of the states lies in shells that aren't named, such as most elements' outer s, or in no orbital, as between the atoms. Most metals' empty p shells aren't projected on, so their neighbours' counts and shares take in part of that weight.", "The remaining notes are on the crystal's structure and ground state.", "r²SCAN puts the magnetic metals Cr, Fe and Co too low in energy beside many of their compounds, so one that has been made can seem unstable, most of all where that element is among its competing phases."], "values": {"filled_shells": {"Co 3d": {"electrons_per_atom": 7.8, "centre_eV": -2.59, "lower_mark_eV": -5.6, "upper_mark_eV": -0.9}, "Ni 3d": {"electrons_per_atom": 8.7, "centre_eV": -3.14, "lower_mark_eV": -5.6, "upper_mark_eV": -1.3}, "B 2p": {"electrons_per_atom": 2.7, "centre_eV": -6.09, "lower_mark_eV": -10.6, "upper_mark_eV": -2.8}}, "states_at_the_fermi_level_per_eV_per_atom": 0.37, "mean_states_per_eV_per_atom_in_ranges_from_the_fermi_level": {"−1.5 to 0 eV": 0.81, "−0.3 to 0 eV": 0.25, "0 to 0.3 eV": 0.52, "0 to 1.5 eV": 0.4}, "shares_at_the_fermi_level_percent": {"Co 3d": 66, "B 2p": 17, "Ni 3d": 13, "the rest": 4}, "states_at_the_fermi_level_per_eV_per_atom_of_its_element": {"Co 3d": 0.64, "Ni 3d": 0.39, "B 2p": 0.12}}, "structure": {"cell": {"a": 3.867, "b": 2.99, "c": 5.295, "beta": 90.58}, "sites": [["Co", "1a", 0, 0, 0], ["Co", "1a", 0.2576, 0, 0.5031], ["Co", "1b", 0.5024, 0.5, 0.1458], ["Ni", "1b", 0.7574, 0.5, 0.6453], ["B", "1a", 0.4986, 0, 0.8613], ["B", "1a", 0.7562, 0, 0.3496], ["B", "1b", 0.0068, 0.5, 0.2876], ["B", "1b", 0.2547, 0.5, 0.7934]], "relaxed_in": "r²SCAN", "starting_structure": "a guess, made by putting other elements into another crystal's structure, and relaxing or resizing it with learned potentials"}, "ground_state": {"method": "r²SCAN", "program": "our DFT code", "energy_above_hull_meV_per_atom": 6, "magnetic_order": "none"}, "notes_on_the_results": {"notes": ["Within 1.5 eV of the Fermi level the density of states, per eV and atom and averaged over about 0.1 eV, is highest (1.59) at −1.40 eV. It stays above half of that from −2.18 to −0.78 eV, which reaches beyond those 1.5 eV. Within 1.5 eV of the Fermi level it is lowest (0.17) at −0.35 eV."]}, "run_times": {"this_property": ["Our DFT code, r²SCAN single point with density of states (8 atoms, 756 k-points, 4,862-point k-mesh for the density of states): 44 s on 16 vCPUs (AMD EPYC)."]}}